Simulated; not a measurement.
{"formula": "Y2ScMg6", "space_group": "P6/mmm", "property": "relaxed structure and formation energy", "method": {"name": "r²SCAN", "program": "dft", "known_error": "On alloys and other crystals with few anions or none in our tests, it missed measured formation enthalpies by 0.05 eV per atom and volumes by 1.5% on average. Its competing phases and elements may have used any of our builds. Put on one zero, their energies agreed within 0.13 meV per atom in nine of ten, but about one magnetic run in fifty ended in another state."}, "notes": ["A learned potential took the relaxation's first steps, and DFT finished it. No distortion of lower symmetry was looked for, except any that an order of spins or orbitals brings, so the crystal may be unstable against one.", "The hull is built from a list of measured and predicted phases of these elements, in the same method. Most of those were relaxed by a learned potential and then loosely by DFT, which in a few left the potential's cell as it was.", "In our tests the cohesive energies of 22 transition metals missed by 0.4 eV per atom on average, and a compound carries its elements' errors in proportion.", "The states at the Fermi level are averaged over about 0.1 eV.", "The formation energy is relative to hcp Y (ferromagnetic in r²SCAN, unlike the real metal; the moments lower that metal by about 40 meV per Y atom), hcp Sc (ferromagnetic in r²SCAN, unlike the real metal; the moments lower that metal by about 40 meV per Sc atom) and hcp Mg.", "Our list of phases has no other structure of this formula, so none was compared."], "caution": "Some of these results are doubtful; see the notes after them.", "structure": {"cell": {"a": 8.949, "c": 3.283}, "sites": [["Y", "2c", "1/3", "2/3", 0], ["Sc", "1a", 0, 0, 0], ["Mg", "6k", 0.3279, 0, 0.5]], "relaxed_in": "r²SCAN", "before_relaxation": {"source": "a calculated one from the Alexandria database", "space_group": "P6/mmm", "cell": {"a": 8.97, "c": 3.267}, "sites": [["Y", "2c", "1/3", "2/3", 0], ["Sc", "1a", 0, 0, 0], ["Mg", "6k", 0.3282, 0, 0.5]]}}, "values": {"formation_energy_eV_per_atom": -0.046, "energy_above_hull_meV_per_atom": 42, "cohesive_energy_eV_per_atom": 2.55, "band_gap_eV": 0.0, "states_at_fermi_level_per_eV_per_atom": 0.83, "unenhanced_sommerfeld_coefficient_mJ_per_K2_per_mol_of_atoms": 1.96, "density_g_per_cm3": 2.69, "volume_Å3_per_atom": 25.3, "magnetic_order": "ferromagnetic", "kind_of_order_is_decided_in_this_method": false, "net_moment_μB_per_formula_unit": 0.18, "dimensions_of_bonding": 3, "is_polar": false, "nearest_neighbours_Å": {"Mg–Mg": 2.93, "Sc–Sc": 3.28, "Y–Y": 3.28}, "neighbours": {"Y": "2 Y at 3.28 Å and 12 Mg at 3.43 Å", "Sc": "2 Sc at 3.28 Å and 12 Mg at 3.36 Å", "Mg": "5 Mg (2 at 2.93, 1 at 3.08 and 2 at 3.28 Å), 2 Sc at 3.36 Å and 4 Y at 3.43 Å"}, "lowest_mixture_of_other_formulas": [{"formula": "YMg3", "space_group": "Fm-3m", "share_of_atoms": 0.556, "formation_energy_eV_per_atom": -0.097, "structure_is_from": "the Materials Project"}, {"formula": "YMg2", "space_group": "P6_3/mmc", "share_of_atoms": 0.25, "formation_energy_eV_per_atom": -0.108, "structure_is_from": "the Materials Project"}, {"formula": "Sc4Mg3", "space_group": "I4/mmm", "share_of_atoms": 0.194, "formation_energy_eV_per_atom": -0.036, "structure_is_from": "Alexandria"}], "energy_above_that_mixture_meV_per_atom": 42}, "notes_on_the_results": {"notes": ["Its moments are too faint for the states to be ranked, so the kind of order isn't decided.", "DFT often gives a metal weak moments that the real one lacks, so this one's may not be real."]}, "run_times": {"relaxation_and_ground_state": ["The learned potential PET-MAD, first guess at the structure, which DFT may not use (9 atoms): 10 s on 4 vCPUs (AMD EPYC).", "r²SCAN single point, 12 runs: from 7 s (9 atoms, 176 k-points, light settings) to 44 s (9 atoms, 540 k-points, spin-polarised) on 4 vCPUs (AMD EPYC), summing to 3.8 min.", "r²SCAN relaxation, 2 runs (9 atoms, 275 k-points, spin-polarised, 5 steps): 22 s each on 16 vCPUs (AMD EPYC).", "r²SCAN single point with band energies (9 atoms, 540 k-points, bands at 118 k-points, spin-polarised): 20 s on 16 vCPUs (AMD EPYC).", "Together these used 33 vCPU-minutes."]}}